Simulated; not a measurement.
{"formula": "BaSrCaWO6", "space_group": "P222", "property": "relaxed structure and formation energy", "method": {"name": "r²SCAN", "program": "dft", "known_error": "On oxides and halides in our tests, it missed measured formation enthalpies by 0.07 eV per atom and volumes by 1% on average. Its competing phases and elements may have used any of our builds. Put on one zero, their energies agreed within 0.13 meV per atom in nine of ten, but about one magnetic run in fifty ended in another state."}, "notes": ["A learned potential took the relaxation's first steps, and DFT finished it. No distortion of lower symmetry was looked for, except any that an order of spins or orbitals brings, so the crystal may be unstable against one.", "The values with spin–orbit coupling rest on a further run, with no atom moved. All the others leave it out.", "The hull is built from a list of measured and predicted phases of these elements, in the same method. Most of those were relaxed by a learned potential and then loosely by DFT, which in a few left the potential's cell as it was.", "In our tests the cohesive energies of 22 transition metals missed by 0.4 eV per atom on average, and a compound carries its elements' errors in proportion.", "A label such as Ba1 counts that element's sites, in the structure's order.", "The relaxed crystal is itself among the listed phases, one from the Materials Project.", "In a wide-gap oxide of Ti, V, Nb, Ta, Mo or W, the gap in r²SCAN is typically 0 to 15% below the measured edge of absorption, by our tests."], "caution": "Some of these results are doubtful; see the notes after them.", "values": {"formation_energy_eV_per_atom": -3.05, "energy_above_hull_meV_per_atom": 16, "cohesive_energy_eV_per_atom": 6.14, "band_gap_eV": 3.34, "gap_is_direct": true, "least_direct_gap_eV": 3.34, "density_g_per_cm3": 6.29, "volume_Å3_per_atom": 14.39, "magnetic_order": "none", "formation_energy_with_spin_orbit_eV_per_atom": -3.045, "band_gap_with_spin_orbit_eV": 3.31, "least_direct_gap_with_spin_orbit_eV": 3.31, "dimensions_of_bonding": 3, "is_polar": false, "nearest_neighbours_Å": {"W–O": 1.91, "Ca–O": 2.27, "Sr–O": 2.55, "Ba–O": 2.72}, "neighbours": {"Ba1 and Ba3": "12 O at 2.72 to 3.16 Å", "Ba2": "12 O (4 at 2.73, 4 at 2.91 and 4 at 3.34 Å) [distorted BaO₁₂ cuboctahedron]", "Ba4": "12 O (4 at 2.84, 4 at 2.93 and 4 at 3.02 Å)", "Sr1 and Sr2": "12 O (4 at 2.56 to 2.59 and 8 at 2.97 to 3.28 Å)", "Sr3": "8 O (4 at 2.55 and 4 at 3.05 Å) [4 more O at 3.30 Å]", "Sr4": "8 O (4 at 2.61 and 4 at 2.82 Å) [distorted SrO₈ cube; 4 more O at 3.36 Å]", "Ca": "6 O at 2.27 to 2.30 Å [CaO₆ octahedron]", "W": "6 O at 1.91 to 1.94 Å [WO₆ octahedron]", "O1": "1 W at 1.92 Å, 1 Ca at 2.28 Å, 2 Ba at 2.72 and 3.08 Å and 2 Sr at 2.82 and 3.18 Å", "O2": "1 W at 1.91 Å, 1 Ca at 2.27 Å, 3 Sr (1 at 2.61, 1 at 3.08 and 1 at 3.28 Å) and 1 Ba at 2.84 Å", "O3": "1 W at 1.93 Å, 1 Ca at 2.30 Å, 2 Sr at 2.56 and 2.97 Å and 2 Ba at 2.99 and 3.34 Å", "O4": "1 W at 1.94 Å, 1 Ca at 2.30 Å, 3 Ba (1 at 2.73, 1 at 2.85 and 1 at 3.16 Å) and 1 Sr at 3.05 Å", "O5 and O6": "1 W at 1.92 to 1.93 Å, 1 Ca at 2.29 to 2.30 Å, 1 Sr at 2.55 to 2.59 Å and 2 Ba at 2.91 to 3.02 Å"}, "shortest_distances_of_other_pairs_Å": {"Sr–W": 3.57, "Ba–W": 3.58, "Ba–Ca": 3.59, "Sr–Ca": 3.6}, "lowest_mixture_of_other_formulas": [{"formula": "Ba2CaWO6", "space_group": "C2/m", "share_of_atoms": 0.5, "formation_energy_eV_per_atom": -3.073, "structure_is_from": "the Materials Project"}, {"formula": "Sr2CaWO6", "space_group": "P2_1/c", "share_of_atoms": 0.5, "formation_energy_eV_per_atom": -3.058, "structure_is_from": "the Materials Project"}], "energy_above_that_mixture_meV_per_atom": 16}, "structure": {"cell": {"a": 8.331, "b": 8.328, "c": 8.294}, "sites": [["Ba", "1a", 0, 0, 0], ["Ba", "1b", 0.5, 0, 0], ["Ba", "1d", 0, 0, 0.5], ["Ba", "1h", 0.5, 0.5, 0.5], ["Sr", "1c", 0, 0.5, 0], ["Sr", "1e", 0.5, 0.5, 0], ["Sr", "1f", 0.5, 0, 0.5], ["Sr", "1g", 0, 0.5, 0.5], ["Ca", "4u", 0.251, 0.2507, 0.7497], ["W", "4u", 0.2494, 0.2548, 0.2514], ["O", "4u", 0.0211, 0.2415, 0.281], ["O", "4u", 0.232, 0.4806, 0.2888], ["O", "4u", 0.2179, 0.284, 0.0224], ["O", "4u", 0.2598, 0.0242, 0.2227], ["O", "4u", 0.2882, 0.2193, 0.4773], ["O", "4u", 0.4772, 0.2755, 0.215]], "relaxed_in": "r²SCAN", "before_relaxation": {"source": "a calculated one from the Materials Project", "space_group": "P222", "cell": {"a": 8.426, "b": 8.433, "c": 8.454}, "sites": [["Ba", "1a", 0, 0, 0], ["Ba", "1b", 0.5, 0, 0], ["Ba", "1d", 0, 0, 0.5], ["Ba", "1h", 0.5, 0.5, 0.5], ["Sr", "1c", 0, 0.5, 0], ["Sr", "1e", 0.5, 0.5, 0], ["Sr", "1f", 0.5, 0, 0.5], ["Sr", "1g", 0, 0.5, 0.5], ["Ca", "4u", 0.251, 0.252, 0.7497], ["W", "4u", 0.2492, 0.2539, 0.2507], ["O", "4u", 0.0199, 0.2278, 0.2748], ["O", "4u", 0.2183, 0.4804, 0.2886], ["O", "4u", 0.2186, 0.283, 0.0214], ["O", "4u", 0.2716, 0.0232, 0.2247], ["O", "4u", 0.287, 0.2212, 0.4779], ["O", "4u", 0.4772, 0.2872, 0.2166]]}}, "notes_on_the_results": {"notes": ["Through its 12 O, Ba1 shares faces with 4 Ba, 2 Sr, 4 Ca and 4 W, and corners with 12 Sr. Through their 12 O, Ba2 and Ba3 each share faces with 2 Ba, 2 Sr, 4 Ca and 4 W, edges with 2 Sr, and corners with 8 Ba and 4 Sr. Through its 12 O, Ba4 shares faces with 2 Sr, 4 Ca and 4 W, edges with 4 Sr, and corners with 8 Ba and 4 Sr. Through its 8 to 12 O, each Sr shares faces with 0 to 4 Ba, 0 to 4 Sr, 0 to 4 Ca and 0 to 4 W, edges with 0 to 4 Ba, 0 to 4 Ca and 0 to 4 W, and corners with 4 to 12 Ba and 0 to 4 Sr. Through its 6 O, Ca shares faces with 4 Ba and 2 Sr, edges with 2 Sr, and corners with 6 W. Through its 6 O, W shares faces with 4 Ba and 2 Sr, edges with 2 Sr, and corners with 6 Ca.", "The formation energy is relative to bcc Ba, fcc Sr (ferromagnetic in r²SCAN, unlike the real metal; the moments lower that metal by about 8 meV per Sr atom), fcc Ca, bcc W and O₂ molecules.", "Another structure of this formula, one from the Materials Project in space group Cm, lies 2 meV per atom below the crystal, which counts as a tie, and has nearly the same volume.", "No moments survive from a start with parallel spins.", "The band gap is direct, at Γ."]}, "run_times": {"relaxation_and_ground_state": ["The learned potential PET-MAD, first guess at the structure, which DFT may not use (40 atoms): 26 s on 4 vCPUs (Intel Xeon).", "r²SCAN single point, 2 runs (40 atoms): 24 s (3×3×3 k-mesh, spin-polarised) and 24 s (96 k-points) on 16 vCPUs (AMD EPYC).", "r²SCAN single point (40 atoms, 3×3×3 k-mesh): 69 s on 4 vCPUs (Intel Xeon).", "r²SCAN relaxation (40 atoms, 3×3×3 k-mesh, 4 steps): 11 s on 16 vCPUs (AMD EPYC).", "r²SCAN single point with band energies, 2 runs (40 atoms, 3×3×3 k-mesh): 12 s (bands at 4 k-points) and 27 s (bands at 42 k-points) on 16 vCPUs (AMD EPYC).", "r²SCAN+SOC single point with band energies (40 atoms, 3×3×3 k-mesh, bands at 11 k-points): 2.2 min on 16 vCPUs (Intel Xeon).", "Together these used 68 vCPU-minutes."]}}